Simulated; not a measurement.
{"formula": "CaIr2Ge2", "space_group": "I4/mmm", "property": "shifts of the vibrations at Γ with pressure", "method": {"name": "harmonic modes at Γ, from force constants by perturbation theory in r²SCAN, in cells with 2% less and more volume, with the shape and atoms relaxed", "program": "The DFT code, with our own scripts for the modes and their slopes", "known_error": "In our only test on a metal, Sb, the slope was nearly twice the measured one, while in 14 insulators without moments, half of 62 measured slopes, all under 10 cm⁻¹ per GPa, were met within 0.4."}, "notes": ["A Grüneisen parameter is −d ln ν/d ln V, and a slope is that times the frequency over the bulk modulus, both at zero pressure and 0 K.", "In our tests, two codes' Grüneisen parameters differed by up to 0.15 for lines above 170 cm⁻¹, and mostly by up to 0.4 for those from 90 to 150, and none under 90 was compared. For a line near 90 cm⁻¹ that pressure softens fast, they were −5.9 and −4.4.", "In our tests on 20 non-magnetic metals in r²SCAN, 1.5 times the k-points along each axis changed the highest line's Grüneisen parameter by 3% or less in 18, and by 10 and 14% in the other two.", "The k-points can move a metal's low modes far: in our tests a denser mesh raised one by half in one metal, and made a large imaginary one real in another.", "The values leave out spin–orbit coupling."], "caution": "Some of these results are doubtful; see the notes after them.", "structure": {"cell": {"a": 4.16, "c": 10.355}, "sites": [["Ca", "2a", 0, 0, 0], ["Ir", "4d", 0, 0.5, 0.25], ["Ge", "4e", 0, 0, 0.375]], "relaxed_in": "r²SCAN", "starting_structure": "a calculated one from the Materials Project"}, "values": {"highest_mode_slope_cm-1_per_GPa": 4.5, "highest_mode_gruneisen_parameter": 2.09, "least_gruneisen_parameter_of_modes_from_50_cm-1": 0.9, "modes": [{"frequency_cm-1": 116, "symmetry": "B1g", "allowed_in": "Raman", "gruneisen_parameter": 1.4, "slope_cm-1_per_GPa": 1.2, "kinetic_energy_and_motion": "Ir 100%"}, {"frequency_cm-1": 125, "symmetry": "Eg", "allowed_in": "Raman", "gruneisen_parameter": 0.9, "slope_cm-1_per_GPa": 0.9, "kinetic_energy_and_motion": "Ir 64%, Ge 36%"}, {"frequency_cm-1": 154, "symmetry": "Eu", "allowed_in": "infrared", "gruneisen_parameter": 2.4, "slope_cm-1_per_GPa": 2.8, "kinetic_energy_and_motion": "Ca 85%"}, {"frequency_cm-1": 167, "symmetry": "A2u", "allowed_in": "infrared", "gruneisen_parameter": 2.6, "slope_cm-1_per_GPa": 3.3, "kinetic_energy_and_motion": "Ca 92%"}, {"frequency_cm-1": 227, "symmetry": "A2u", "allowed_in": "infrared", "gruneisen_parameter": 1.31, "slope_cm-1_per_GPa": 2.3, "kinetic_energy_and_motion": "Ge 74%, Ir 25%; stretches Ir–Ge"}, {"frequency_cm-1": 241, "symmetry": "Eu", "allowed_in": "infrared", "gruneisen_parameter": 1.43, "slope_cm-1_per_GPa": 2.6, "kinetic_energy_and_motion": "Ge 73%, Ir 19%; stretches Ir–Ge"}, {"frequency_cm-1": 249, "symmetry": "Eg", "allowed_in": "Raman", "gruneisen_parameter": 1.26, "slope_cm-1_per_GPa": 2.4, "kinetic_energy_and_motion": "Ge 64%, Ir 36%; stretches Ir–Ge"}, {"frequency_cm-1": 279, "symmetry": "A1g", "allowed_in": "Raman", "gruneisen_parameter": 2.09, "slope_cm-1_per_GPa": 4.5, "kinetic_energy_and_motion": "Ge 100%; stretches Ge–Ge and Ir–Ge"}], "bulk_modulus_GPa": 130, "percent_change_of_axes_for_1_percent_of_volume": {"a": 0.27, "c": 0.46}}, "ground_state": {"method": "r²SCAN", "program": "dft", "energy_above_hull_meV_per_atom": 0, "magnetic_order": "none"}, "notes_on_the_results": {"notes": ["If it's really a metal, free electrons largely hide the infrared lines.", "A separate calculation of its harmonic spectrum, by frozen waves, found no imaginary mode at its own wavevectors."]}, "run_times": {"this_property": ["r²SCAN relaxation in a fixed cell, 5 runs (5 atoms, 972 k-points): from 9 s (2 steps) to 15 s (3 steps) on 4 vCPUs (AMD EPYC), summing to 61 s.", "r²SCAN DFPT Γ-point phonons with their ground state, 3 runs (5 atoms, 972 k-points): 78 s to 1.8 min each on 16 vCPUs (AMD EPYC), summing to 4.8 min.", "Together these used 81 vCPU-minutes."]}}